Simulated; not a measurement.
{"formula": "CdGeAs2", "space_group": "I-42d", "property": "the elastic constants, and the bulk, shear and Young's moduli", "method": {"name": "small strains, starting from the crystal as relaxed in BLYP", "program": "our DFT code", "run_in": "BLYP", "as_run": ["Our DFT code strained the relaxed crystal, in BLYP."], "in_general": "The cell is strained slightly along each independent direction, its atoms are relaxed, and the elastic constants are read from the stresses, in the ground state's own method and magnetic order. The moduli are Hill's means for a dense polycrystal at 0 K. They say how a perfect crystal gives at first, and nothing of when it yields or breaks. Our DFT code, VASP or ABINIT gives the forces and stresses, and our own scripts fit the constants to them. Outside our DFT code they also relax the atoms, and they correct VASP's stress for its cutoff."}, "notes": ["Our DFT code strained the relaxed crystal, in BLYP."], "structure": {"cell": {"a": 6.171, "c": 11.775}, "sites": [["Cd", "4a", 0, 0, 0], ["Ge", "4b", 0, 0, 0.5], ["As", "8d", 0.2764, 0.25, 0.125]], "relaxed_in": "BLYP", "starting_structure": "a calculated one from the Materials Project"}, "values": {"bulk_modulus_in_GPa": 43, "shear_modulus_in_GPa": 25, "Young's_modulus_in_GPa": 63}, "notes_on_the_results": {"notes": ["Elastic constants in GPa (atoms relaxed under strains of about 1%, x along a and y in the plane of a and b): C₁₁ = 68.0, C₁₂ = 30.8, C₁₃ = 31.9, C₃₃ = 62.0, C₄₄ = 33.5, C₆₆ = 31.5.", "A polycrystal, by Hill's mean: bulk modulus 43.0 GPa, shear modulus 25.3 GPa, Young's modulus 63.4 GPa, Poisson's ratio 0.25."]}, "run_times": {"this_calculation": ["Our DFT code, BLYP relaxation in a fixed cell for the elastic constants, 4 runs (8 atoms, 11×11×11 k-mesh): from 49 s to 1.7 min (both of those: 5 steps) on 16 vCPUs, summing to 5.3 min."]}}